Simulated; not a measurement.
{"material": "amorphous Hf₀.₉Sc₀.₁O₁.₆₇N₀.₁₉ on GaN", "family": "amorphous insulators on GaN and silicon carbide", "design": {"channel": "GaN", "host": "Hf", "guest": "Sc", "share": 0.1, "nitrogen": 0.1}, "what": "one periodic stack of amorphous Hf₀.₉Sc₀.₁O₁.₆₇N₀.₁₉ and GaN(0001), with two interfaces", "formula": "Ga120Hf34Sc4H18N128O71", "method": "Quenched from the melt with the learned potential PET-MAD, and partly relaxed in r²SCAN with the channel's inner planes held. The barriers use this stack's line-up, HSE06 edges for the channel, and dielectric-dependent PBE0 edges for the vibrating glass. The channel is two mirrored halves, whose backs are capped with hydrogen and face each other across a gap.", "check_against_measurements": {"summary": "Barriers for holes were compared with 18 photoemission values from three groups, mostly of simple oxides on GaN. A change of insulator within one group's values was 0.63 eV off, against 1.03 eV for predicting no change, but among the metal oxides alone it was hardly better than predicting no change. Barriers for electrons failed the same check (1.6 eV off, no better than no change), and oxynitrides, the interface's own dipole and the other properties are unchecked.", "properties": {"barrier for holes": {"bar": "missed, with an error in a change of 0.63 eV, where 0.5 was allowed and predicting no change gives 1.03", "least_change_taken_as_resolved": "0.65 eV"}}, "failed": {"barrier for electrons": "an error in a change of 1.63 eV, against a bar of 0.50 and 1.60 for predicting no change"}}, "known_limit": "Against 12 measured cases on GaN and SiC, ten of this method's conduction edges were within about 0.8 eV, as often high as low. MgO's was about 3 eV too low, and that of an oxide of Al and Ti 1.5 eV too high. So a change in the barrier for electrons between insulators was no better than predicting none.", "caveats": ["By our own rule, a cell is partly crystallised if its cations' strongest Bragg peak is over half a perfect crystal's. Glassy ones have 0.15 to 0.4 of it, and some lie between.", "The hybrid's gaps of these glasses can miss those of real films by about 2 eV either way. Silica's is 9.9 eV against a measured 8.9 (Afanas'ev and Stesmans, 2000), and MgO's barriers on GaN are 2.3 eV for holes and 0.1 for electrons, against a measured 1.2 and 2.8 (Supardan and colleagues, 2019)."], "against_photoemission": "This very pair wasn't compared. In the check's HfO₂ on GaN, the barrier for holes is 0.31 eV above the median of 2 series of measurements (whose values span 1.3 eV). Nitrogen moves the valence edge, and this design may miss by another amount.", "quench_ps": 13.8, "partly_crystallised": false, "strongest_bragg_peak_of_the_cations": 0.33, "barriers_ev": {"electrons": 1.264, "holes": 0.828}, "r2scan_gap_at_one_k_point_ev": 2.016, "largest_force_left_ev_angstrom": 0.055, "structure_from_learned_potential": {"lattice_angstrom": [[9.567, 5.524, 0.0], [-9.567, 5.524, 0.0], [0.0, 0.0, 46.957]], "sites_fractional": [["Ga", 0.9971, 0.4934, 0.5971], ["Ga", 0.164, 0.8267, 0.6003], ["Ga", 0.9996, 0.9967, 0.5984], ["Ga", 0.1648, 0.3305, 0.5965], ["Ga", 0.3309, 0.6595, 0.5974], ["Ga", 0.332, 0.1632, 0.5906], ["Ga", 0.4999, 0.4992, 0.5966], ["Ga", 0.6659, 0.8299, 0.5968], ["Ga", 0.4989, 0.995, 0.599], ["Ga", 0.6665, 0.3297, 0.598], ["Ga", 0.834, 0.6648, 0.5984], ["Ga", 0.8293, 0.1623, 0.5953], ["N", 0.1646, 0.661, 0.584], ["N", 0.3303, 0.9945, 0.5846], ["N", 0.1648, 0.1626, 0.5834], ["N", 0.3333, 0.4965, 0.5828], ["N", 0.4983, 0.8284, 0.584], ["N", 0.5, 0.3311, 0.584], ["N", 0.6685, 0.6642, 0.5837], ["N", 0.8336, 0.9971, 0.5833], ["N", 0.661, 0.1611, 0.5834], ["N", 0.8315, 0.4977, 0.5839], ["N", 0.0008, 0.8312, 0.5848], ["N", 0.9975, 0.3288, 0.5833], ["Ga", 0.1664, 0.6659, 0.5426], ["Ga", 0.3328, 0.9969, 0.5421], ["Ga", 0.1648, 0.166, 0.5414], ["Ga", 0.3335, 0.5003, 0.5419], ["Ga", 0.4999, 0.8326, 0.5425], ["Ga", 0.5018, 0.3347, 0.5416], ["Ga", 0.6677, 0.6669, 0.5422], ["Ga", 0.8334, 0.9994, 0.5421], ["Ga", 0.6654, 0.1656, 0.5422], ["Ga", 0.8334, 0.5003, 0.5424], ["Ga", 0.0004, 0.833, 0.543], ["Ga", 0.9997, 0.3333, 0.5419], ["N", 0.0, 0.5, 0.5286], ["N", 0.1667, 0.8333, 0.5286], ["N", 0.0, 0.0, 0.5286], ["N", 0.1667, 0.3333, 0.5286], ["N", 0.3333, 0.6667, 0.5286], ["N", 0.3333, 0.1667, 0.5286], ["N", 0.5, 0.5, 0.5286], ["N", 0.6667, 0.8333, 0.5286], ["N", 0.5, 0.0, 0.5286], ["N", 0.6667, 0.3333, 0.5286], ["N", 0.8333, 0.6667, 0.5286], ["N", 0.8333, 0.1667, 0.5286], ["Ga", 0.0, 0.5, 0.4869], ["Ga", 0.1667, 0.8333, 0.4869], ["Ga", 0.0, 0.0, 0.4869], ["Ga", 0.1667, 0.3333, 0.4869], ["Ga", 0.3333, 0.6667, 0.4869], ["Ga", 0.3333, 0.1667, 0.4869], ["Ga", 0.5, 0.5, 0.4869], ["Ga", 0.6667, 0.8333, 0.4869], ["Ga", 0.5, 0.0, 0.4869], ["Ga", 0.6667, 0.3333, 0.4869], ["Ga", 0.8333, 0.6667, 0.4869], ["Ga", 0.8333, 0.1667, 0.4869], ["N", 0.1667, 0.6667, 0.4733], ["N", 0.3333, 1.0, 0.4733], ["N", 0.1667, 0.1667, 0.4733], ["N", 0.3333, 0.5, 0.4733], ["N", 0.5, 0.8333, 0.4733], ["N", 0.5, 0.3333, 0.4733], ["N", 0.6667, 0.6667, 0.4733], ["N", 0.8333, 1.0, 0.4733], ["N", 0.6667, 0.1667, 0.4733], ["N", 0.8333, 0.5, 0.4733], ["N", 0.0, 0.8333, 0.4733], ["N", 1.0, 0.3333, 0.4733], ["Ga", 0.1667, 0.6667, 0.4316], ["Ga", 0.3333, 1.0, 0.4316], ["Ga", 0.1667, 0.1667, 0.4316], ["Ga", 0.3333, 0.5, 0.4316], ["Ga", 0.5, 0.8333, 0.4316], ["Ga", 0.5, 0.3333, 0.4316], ["Ga", 0.6667, 0.6667, 0.4316], ["Ga", 0.8333, 1.0, 0.4316], ["Ga", 0.6667, 0.1667, 0.4316], ["Ga", 0.8333, 0.5, 0.4316], ["Ga", 0.0, 0.8333, 0.4316], ["Ga", 1.0, 0.3333, 0.4316], ["N", 0.0, 0.5, 0.418], ["N", 0.1667, 0.8333, 0.418], ["N", 0.0, 0.0, 0.418], ["N", 0.1667, 0.3333, 0.418], ["N", 0.3333, 0.6667, 0.418], ["N", 0.3333, 0.1667, 0.418], ["N", 0.5, 0.5, 0.418], ["N", 0.6667, 0.8333, 0.418], ["N", 0.5, 0.0, 0.418], ["N", 0.6667, 0.3333, 0.418], ["N", 0.8333, 0.6667, 0.418], ["N", 0.8333, 0.1667, 0.418], ["Ga", 0.0, 0.5, 0.3763], ["Ga", 0.1667, 0.8333, 0.3763], ["Ga", 0.0, 0.0, 0.3763], ["Ga", 0.1667, 0.3333, 0.3763], ["Ga", 0.3333, 0.6667, 0.3763], ["Ga", 0.3333, 0.1667, 0.3763], ["Ga", 0.5, 0.5, 0.3763], ["Ga", 0.6667, 0.8333, 0.3763], ["Ga", 0.5, 0.0, 0.3763], ["Ga", 0.6667, 0.3333, 0.3763], ["Ga", 0.8333, 0.6667, 0.3763], ["Ga", 0.8333, 0.1667, 0.3763], ["N", 0.1667, 0.6667, 0.3626], ["N", 0.3333, 1.0, 0.3626], ["N", 0.1667, 0.1667, 0.3626], ["N", 0.3333, 0.5, 0.3626], ["N", 0.5, 0.8333, 0.3626], ["N", 0.5, 0.3333, 0.3626], ["N", 0.6667, 0.6667, 0.3626], ["N", 0.8333, 1.0, 0.3626], ["N", 0.6667, 0.1667, 0.3626], ["N", 0.8333, 0.5, 0.3626], ["N", 0.0, 0.8333, 0.3626], ["N", 1.0, 0.3333, 0.3626], ["H", 0.3333, 1.0, 0.3409], ["H", 0.1667, 0.1667, 0.3409], ["H", 0.3333, 0.5, 0.3409], ["H", 0.5, 0.8333, 0.3409], ["H", 0.6667, 0.6667, 0.3409], ["H", 0.6667, 0.1667, 0.3409], ["H", 0.8333, 0.5, 0.3409], ["H", 0.0, 0.8333, 0.3409], ["H", 1.0, 0.3333, 0.3409], ["Ga", 0.0045, 0.5031, 0.0041], ["Ga", 0.1737, 0.8421, 0.9998], ["Ga", 0.0062, 0.0079, 0.0001], ["Ga", 0.1698, 0.3408, 0.9974], ["Ga", 0.3373, 0.6719, 0.0006], ["Ga", 0.3361, 0.1743, 0.0009], ["Ga", 0.5026, 0.5078, 0.9986], ["Ga", 0.6736, 0.8388, 0.0008], ["Ga", 0.5061, 0.0082, 0.0015], ["Ga", 0.6702, 0.3377, 0.0001], ["Ga", 0.8383, 0.6703, 0.0001], ["Ga", 0.838, 0.1705, 0.9993], ["N", 0.1724, 0.675, 0.0139], ["N", 0.3378, 0.007, 0.0139], ["N", 0.1705, 0.1745, 0.0139], ["N", 0.3367, 0.5059, 0.0135], ["N", 0.5053, 0.8387, 0.0134], ["N", 0.5039, 0.3413, 0.0127], ["N", 0.6705, 0.6711, 0.0136], ["N", 0.8377, 0.0038, 0.014], ["N", 0.6714, 0.1715, 0.0143], ["N", 0.8364, 0.5043, 0.0146], ["N", 0.0059, 0.8394, 0.0129], ["N", 0.0045, 0.3355, 0.0145], ["Ga", 0.1681, 0.6684, 0.0557], ["Ga", 0.3338, 0.0009, 0.0555], ["Ga", 0.167, 0.1681, 0.0551], ["Ga", 0.3334, 0.4999, 0.0548], ["Ga", 0.5009, 0.8338, 0.0553], ["Ga", 0.5008, 0.3349, 0.0548], ["Ga", 0.6668, 0.6669, 0.0551], ["Ga", 0.8341, 0.0007, 0.0553], ["Ga", 0.668, 0.1676, 0.0554], ["Ga", 0.8331, 0.5004, 0.0557], ["Ga", 0.0008, 0.8343, 0.0549], ["Ga", 0.001, 0.3324, 0.0554], ["N", 0.0, 0.5, 0.0689], ["N", 0.1667, 0.8333, 0.0689], ["N", 0.0, 0.0, 0.0689], ["N", 0.1667, 0.3333, 0.0689], ["N", 0.3333, 0.6667, 0.0689], ["N", 0.3333, 0.1667, 0.0689], ["N", 0.5, 0.5, 0.0689], ["N", 0.6667, 0.8333, 0.0689], ["N", 0.5, 0.0, 0.0689], ["N", 0.6667, 0.3333, 0.0689], ["N", 0.8333, 0.6667, 0.0689], ["N", 0.8333, 0.1667, 0.0689], ["Ga", 0.0, 0.5, 0.1106], ["Ga", 0.1667, 0.8333, 0.1106], ["Ga", 0.0, 0.0, 0.1106], ["Ga", 0.1667, 0.3333, 0.1106], ["Ga", 0.3333, 0.6667, 0.1106], ["Ga", 0.3333, 0.1667, 0.1106], ["Ga", 0.5, 0.5, 0.1106], ["Ga", 0.6667, 0.8333, 0.1106], ["Ga", 0.5, 0.0, 0.1106], ["Ga", 0.6667, 0.3333, 0.1106], ["Ga", 0.8333, 0.6667, 0.1106], ["Ga", 0.8333, 0.1667, 0.1106], ["N", 0.1667, 0.6667, 0.1243], ["N", 0.3333, 1.0, 0.1243], ["N", 0.1667, 0.1667, 0.1243], ["N", 0.3333, 0.5, 0.1243], ["N", 0.5, 0.8333, 0.1243], ["N", 0.5, 0.3333, 0.1243], ["N", 0.6667, 0.6667, 0.1243], ["N", 0.8333, 1.0, 0.1243], ["N", 0.6667, 0.1667, 0.1243], ["N", 0.8333, 0.5, 0.1243], ["N", 0.0, 0.8333, 0.1243], ["N", 1.0, 0.3333, 0.1243], ["Ga", 0.1667, 0.6667, 0.1659], ["Ga", 0.3333, 1.0, 0.1659], ["Ga", 0.1667, 0.1667, 0.1659], ["Ga", 0.3333, 0.5, 0.1659], ["Ga", 0.5, 0.8333, 0.1659], ["Ga", 0.5, 0.3333, 0.1659], ["Ga", 0.6667, 0.6667, 0.1659], ["Ga", 0.8333, 1.0, 0.1659], ["Ga", 0.6667, 0.1667, 0.1659], ["Ga", 0.8333, 0.5, 0.1659], ["Ga", 0.0, 0.8333, 0.1659], ["Ga", 1.0, 0.3333, 0.1659], ["N", 0.0, 0.5, 0.1796], ["N", 0.1667, 0.8333, 0.1796], ["N", 0.0, 0.0, 0.1796], ["N", 0.1667, 0.3333, 0.1796], ["N", 0.3333, 0.6667, 0.1796], ["N", 0.3333, 0.1667, 0.1796], ["N", 0.5, 0.5, 0.1796], ["N", 0.6667, 0.8333, 0.1796], ["N", 0.5, 0.0, 0.1796], ["N", 0.6667, 0.3333, 0.1796], ["N", 0.8333, 0.6667, 0.1796], ["N", 0.8333, 0.1667, 0.1796], ["Ga", 0.0, 0.5, 0.2212], ["Ga", 0.1667, 0.8333, 0.2212], ["Ga", 0.0, 0.0, 0.2212], ["Ga", 0.1667, 0.3333, 0.2212], ["Ga", 0.3333, 0.6667, 0.2212], ["Ga", 0.3333, 0.1667, 0.2212], ["Ga", 0.5, 0.5, 0.2212], ["Ga", 0.6667, 0.8333, 0.2212], ["Ga", 0.5, 0.0, 0.2212], ["Ga", 0.6667, 0.3333, 0.2212], ["Ga", 0.8333, 0.6667, 0.2212], ["Ga", 0.8333, 0.1667, 0.2212], ["N", 0.1667, 0.6667, 0.2349], ["N", 0.3333, 1.0, 0.2349], ["N", 0.1667, 0.1667, 0.2349], ["N", 0.3333, 0.5, 0.2349], ["N", 0.5, 0.8333, 0.2349], ["N", 0.5, 0.3333, 0.2349], ["N", 0.6667, 0.6667, 0.2349], ["N", 0.8333, 1.0, 0.2349], ["N", 0.6667, 0.1667, 0.2349], ["N", 0.8333, 0.5, 0.2349], ["N", 0.0, 0.8333, 0.2349], ["N", 1.0, 0.3333, 0.2349], ["H", 0.3333, 1.0, 0.2566], ["H", 0.1667, 0.1667, 0.2566], ["H", 0.3333, 0.5, 0.2566], ["H", 0.5, 0.8333, 0.2566], ["H", 0.6667, 0.6667, 0.2566], ["H", 0.6667, 0.1667, 0.2566], ["H", 0.8333, 0.5, 0.2566], ["H", 0.0, 0.8333, 0.2566], ["H", 1.0, 0.3333, 0.2566], ["N", 0.1582, 0.7908, 0.6394], ["Hf", 0.3286, 0.4563, 0.6598], ["N", 0.4183, 0.917, 0.9068], ["O", 0.5037, 0.1994, 0.9104], ["O", 0.6365, 0.2197, 0.6936], ["O", 0.384, 0.7419, 0.8511], ["O", 0.5972, 0.0155, 0.8562], ["O", 0.6708, 0.3162, 0.6363], ["N", 0.4653, 0.3584, 0.7955], ["O", 0.1797, 0.3368, 0.6344], ["O", 0.8597, 0.153, 0.6879], ["O", 0.0697, 0.9967, 0.855], ["O", 0.7702, 0.4969, 0.8161], ["Hf", 0.8528, 0.0262, 0.9358], ["O", 0.2256, 0.6226, 0.9105], ["Hf", 0.7439, 0.6819, 0.8338], ["O", 0.7169, 0.8226, 0.852], ["O", 0.6895, 0.8334, 0.636], ["Hf", 0.0749, 0.4886, 0.7082], ["O", 0.2598, 0.3956, 0.7526], ["O", 0.8125, 0.2646, 0.9035], ["Sc", 0.338, 0.5191, 0.9351], ["O", 0.5111, 0.5455, 0.9595], ["O", 0.0139, 0.034, 0.9609], ["Hf", 0.8394, 0.0028, 0.6562], ["Hf", 0.4493, 0.5053, 0.7743], ["Hf", 0.563, 0.0643, 0.7228], ["O", 0.6724, 0.5176, 0.908], ["O", 0.5059, 0.5103, 0.6357], ["O", 0.0149, 0.1037, 0.9082], ["O", 0.0787, 0.59, 0.8564], ["Hf", 0.5039, 0.3663, 0.8902], ["Hf", 0.8803, 0.5185, 0.8755], ["O", 0.3594, 0.3183, 0.6815], ["Hf", 0.0161, 0.9123, 0.8931], ["O", 0.2753, 0.1233, 0.7408], ["O", 0.1607, 0.6687, 0.6872], ["Hf", 0.8929, 0.1212, 0.7279], ["O", 0.6105, 0.9389, 0.7983], ["Hf", 0.9874, 0.6317, 0.6587], ["N", 0.1956, 0.3569, 0.958], ["Hf", 0.5749, 0.3416, 0.8279], ["O", 0.0673, 0.1112, 0.7241], ["Hf", 0.1117, 0.663, 0.9373], ["O", 0.5794, 0.499, 0.8522], ["O", 0.0752, 0.8082, 0.7579], ["Sc", 0.1225, 0.4371, 0.7702], ["Hf", 0.183, 0.194, 0.9363], ["O", 0.3983, 0.2318, 0.855], ["Hf", 0.277, 0.2883, 0.7186], ["O", 0.2925, 0.9262, 0.8492], ["Hf", 0.2609, 0.7773, 0.8812], ["O", 0.5215, 0.7001, 0.9125], ["O", 0.6892, 0.5547, 0.6933], ["Hf", 0.4403, 0.2047, 0.7677], ["O", 0.6156, 0.6712, 0.7972], ["O", 0.9723, 0.318, 0.7413], ["O", 0.1813, 0.6013, 0.7435], ["O", 0.0126, 0.5045, 0.9645], ["Hf", 0.5082, 0.8487, 0.9385], ["O", 0.8135, 0.1502, 0.6348], ["O", 0.8801, 0.6905, 0.8657], ["O", 0.7599, 0.8576, 0.6895], ["Hf", 0.5771, 0.7909, 0.7088], ["Hf", 0.3537, 0.0286, 0.9352], ["O", 0.0432, 0.5383, 0.7952], ["Hf", 0.6253, 0.1325, 0.8907], ["O", 0.8318, 0.6696, 0.9615], ["O", 0.4935, 0.9995, 0.9617], ["O", 0.9956, 0.0108, 0.6372], ["O", 0.187, 0.4054, 0.6955], ["Hf", 0.6869, 0.8559, 0.7741], ["O", 0.4814, 0.6368, 0.6824], ["Hf", 0.2451, 0.066, 0.8359], ["O", 0.1941, 0.848, 0.9591], ["Hf", 0.7042, 0.4208, 0.7166], ["O", 0.6132, 0.2401, 0.7475], ["O", 0.9309, 0.5285, 0.9156], ["O", 0.6815, 0.8523, 0.9597], ["O", 0.6786, 0.9843, 0.9094], ["Sc", 0.6649, 0.6522, 0.6606], ["Hf", 0.0838, 0.9956, 0.7602], ["O", 0.342, 0.6889, 0.9602], ["O", 0.9651, 0.4694, 0.6368], ["O", 0.5453, 0.6971, 0.7472], ["Hf", 0.8428, 0.3434, 0.9429], ["O", 0.8329, 0.8379, 0.9141], ["Hf", 0.7881, 0.2866, 0.6619], ["O", 0.3426, 0.3602, 0.91], ["Sc", 0.586, 0.8323, 0.8761], ["O", 0.4001, 0.9828, 0.7499], ["O", 0.2836, 0.5131, 0.8007], ["O", 0.4714, 0.9615, 0.637], ["Hf", 0.2163, 0.6221, 0.8228], ["O", 0.6851, 0.3354, 0.9616], ["O", 0.205, 0.0712, 0.794], ["O", 0.8959, 0.7679, 0.8023], ["Hf", 0.2479, 0.7952, 0.7591], ["O", 0.1027, 0.7824, 0.9019], ["N", 0.6818, 0.984, 0.7368], ["Hf", 0.6911, 0.6616, 0.9357], ["O", 0.4856, 0.132, 0.809], ["O", 0.8382, 0.661, 0.639], ["Hf", 0.9073, 0.6105, 0.7855], ["O", 0.2084, 0.0414, 0.9115], ["O", 0.3232, 0.1603, 0.9611], ["Hf", 0.4701, 0.9491, 0.8219], ["O", 0.8962, 0.9859, 0.7655], ["N", 0.296, 0.7953, 0.799], ["O", 0.3272, 0.6434, 0.6373], ["N", 0.8873, 0.4562, 0.692], ["O", 0.6854, 0.3302, 0.8657], ["N", 0.8444, 0.1746, 0.9595], ["Hf", 0.3304, 0.8013, 0.6583], ["O", 0.4626, 0.8841, 0.6973], ["O", 0.4788, 0.3835, 0.7396], ["O", 0.8113, 0.535, 0.7502]]}, "structure_after_r2scan": {"lattice_angstrom": [[9.567, 5.524, 0.0], [-9.567, 5.524, 0.0], [0.0, 0.0, 46.957]], "sites_fractional": [["Ga", 0.9957, 0.4917, 0.5972], ["Ga", 0.1615, 0.8241, 0.6005], ["Ga", 0.9983, 0.9952, 0.5986], ["Ga", 0.1637, 0.3291, 0.5966], ["Ga", 0.3296, 0.658, 0.5975], ["Ga", 0.3309, 0.1617, 0.5911], ["Ga", 0.4985, 0.4976, 0.5969], ["Ga", 0.6647, 0.8283, 0.5971], ["Ga", 0.4968, 0.9928, 0.5991], ["Ga", 0.6654, 0.3273, 0.5983], ["Ga", 0.8321, 0.6631, 0.5986], ["Ga", 0.8279, 0.1598, 0.5954], ["N", 0.1633, 0.659, 0.584], ["N", 0.3287, 0.9928, 0.5846], ["N", 0.1636, 0.161, 0.5835], ["N", 0.3323, 0.4952, 0.5829], ["N", 0.4971, 0.8268, 0.5841], ["N", 0.4992, 0.3298, 0.5842], ["N", 0.6669, 0.6624, 0.5838], ["N", 0.8324, 0.9951, 0.5833], ["N", 0.66, 0.1591, 0.5835], ["N", 0.8301, 0.4961, 0.5841], ["N", 0.9989, 0.8295, 0.5848], ["N", 0.996, 0.3271, 0.5834], ["Ga", 0.1663, 0.6657, 0.5427], ["Ga", 0.3326, 0.9967, 0.5423], ["Ga", 0.1645, 0.1658, 0.5416], ["Ga", 0.3335, 0.5003, 0.542], ["Ga", 0.4997, 0.8324, 0.5427], ["Ga", 0.5017, 0.3346, 0.5418], ["Ga", 0.6676, 0.6668, 0.5424], ["Ga", 0.8333, 0.9991, 0.5422], ["Ga", 0.6653, 0.1654, 0.5423], ["Ga", 0.8332, 0.5001, 0.5426], ["Ga", 0.0, 0.8327, 0.5431], ["Ga", 0.9995, 0.3332, 0.542], ["N", 0.0, 0.5, 0.5286], ["N", 0.1667, 0.8333, 0.5286], ["N", 0.0, 0.0, 0.5286], ["N", 0.1667, 0.3333, 0.5286], ["N", 0.3333, 0.6667, 0.5286], ["N", 0.3333, 0.1667, 0.5286], ["N", 0.5, 0.5, 0.5286], ["N", 0.6667, 0.8333, 0.5286], ["N", 0.5, 0.0, 0.5286], ["N", 0.6667, 0.3333, 0.5286], ["N", 0.8333, 0.6667, 0.5286], ["N", 0.8333, 0.1667, 0.5286], ["Ga", 0.0, 0.5, 0.4869], ["Ga", 0.1667, 0.8333, 0.4869], ["Ga", 0.0, 0.0, 0.4869], ["Ga", 0.1667, 0.3333, 0.4869], ["Ga", 0.3333, 0.6667, 0.4869], ["Ga", 0.3333, 0.1667, 0.4869], ["Ga", 0.5, 0.5, 0.4869], ["Ga", 0.6667, 0.8333, 0.4869], ["Ga", 0.5, 0.0, 0.4869], ["Ga", 0.6667, 0.3333, 0.4869], ["Ga", 0.8333, 0.6667, 0.4869], ["Ga", 0.8333, 0.1667, 0.4869], ["N", 0.1667, 0.6667, 0.4733], ["N", 0.3333, 1.0, 0.4733], ["N", 0.1667, 0.1667, 0.4733], ["N", 0.3333, 0.5, 0.4733], ["N", 0.5, 0.8333, 0.4733], ["N", 0.5, 0.3333, 0.4733], ["N", 0.6667, 0.6667, 0.4733], ["N", 0.8333, 1.0, 0.4733], ["N", 0.6667, 0.1667, 0.4733], ["N", 0.8333, 0.5, 0.4733], ["N", 0.0, 0.8333, 0.4733], ["N", 1.0, 0.3333, 0.4733], ["Ga", 0.1667, 0.6667, 0.4316], ["Ga", 0.3333, 1.0, 0.4316], ["Ga", 0.1667, 0.1667, 0.4316], ["Ga", 0.3333, 0.5, 0.4316], ["Ga", 0.5, 0.8333, 0.4316], ["Ga", 0.5, 0.3333, 0.4316], ["Ga", 0.6667, 0.6667, 0.4316], ["Ga", 0.8333, 1.0, 0.4316], ["Ga", 0.6667, 0.1667, 0.4316], ["Ga", 0.8333, 0.5, 0.4316], ["Ga", 0.0, 0.8333, 0.4316], ["Ga", 1.0, 0.3333, 0.4316], ["N", 0.0, 0.5, 0.418], ["N", 0.1667, 0.8333, 0.418], ["N", 0.0, 0.0, 0.418], ["N", 0.1667, 0.3333, 0.418], ["N", 0.3333, 0.6667, 0.418], ["N", 0.3333, 0.1667, 0.418], ["N", 0.5, 0.5, 0.418], ["N", 0.6667, 0.8333, 0.418], ["N", 0.5, 0.0, 0.418], ["N", 0.6667, 0.3333, 0.418], ["N", 0.8333, 0.6667, 0.418], ["N", 0.8333, 0.1667, 0.418], ["Ga", 0.0, 0.5, 0.3763], ["Ga", 0.1667, 0.8333, 0.3763], ["Ga", 0.0, 0.0, 0.3763], ["Ga", 0.1667, 0.3333, 0.3763], ["Ga", 0.3333, 0.6667, 0.3763], ["Ga", 0.3333, 0.1667, 0.3763], ["Ga", 0.5, 0.5, 0.3763], ["Ga", 0.6667, 0.8333, 0.3763], ["Ga", 0.5, 0.0, 0.3763], ["Ga", 0.6667, 0.3333, 0.3763], ["Ga", 0.8333, 0.6667, 0.3763], ["Ga", 0.8333, 0.1667, 0.3763], ["N", 0.1667, 0.6667, 0.3626], ["N", 0.3333, 1.0, 0.3626], ["N", 0.1667, 0.1667, 0.3626], ["N", 0.3333, 0.5, 0.3626], ["N", 0.5, 0.8333, 0.3626], ["N", 0.5, 0.3333, 0.3626], ["N", 0.6667, 0.6667, 0.3626], ["N", 0.8333, 1.0, 0.3626], ["N", 0.6667, 0.1667, 0.3626], ["N", 0.8333, 0.5, 0.3626], ["N", 0.0, 0.8333, 0.3626], ["N", 1.0, 0.3333, 0.3626], ["H", 0.3333, 1.0, 0.3409], ["H", 0.1667, 0.1667, 0.3409], ["H", 0.3333, 0.5, 0.3409], ["H", 0.5, 0.8333, 0.3409], ["H", 0.6667, 0.6667, 0.3409], ["H", 0.6667, 0.1667, 0.3409], ["H", 0.8333, 0.5, 0.3409], ["H", 0.0, 0.8333, 0.3409], ["H", 1.0, 0.3333, 0.3409], ["Ga", 0.0024, 0.503, 0.0027], ["Ga", 0.1721, 0.8418, 0.9994], ["Ga", 0.0022, 0.0084, 0.9991], ["Ga", 0.1681, 0.3403, 0.9982], ["Ga", 0.3368, 0.6712, 0.0016], ["Ga", 0.3329, 0.1736, 0.001], ["Ga", 0.5021, 0.5073, 0.9991], ["Ga", 0.6715, 0.8407, 0.0004], ["Ga", 0.5032, 0.0082, 0.0018], ["Ga", 0.6677, 0.3368, 0.0002], ["Ga", 0.8388, 0.6708, 0.9987], ["Ga", 0.8361, 0.1715, 1.0], ["N", 0.1702, 0.6741, 0.0135], ["N", 0.335, 0.0065, 0.0139], ["N", 0.1671, 0.1726, 0.0139], ["N", 0.3367, 0.5051, 0.0141], ["N", 0.5046, 0.8401, 0.0139], ["N", 0.5016, 0.34, 0.0129], ["N", 0.6723, 0.6729, 0.0126], ["N", 0.8359, 0.0041, 0.0141], ["N", 0.6687, 0.1717, 0.0146], ["N", 0.8348, 0.5052, 0.0141], ["N", 0.0038, 0.8398, 0.0122], ["N", 0.0033, 0.3377, 0.0145], ["Ga", 0.1673, 0.668, 0.0554], ["Ga", 0.3332, 0.0007, 0.0554], ["Ga", 0.1662, 0.1676, 0.055], ["Ga", 0.3334, 0.4996, 0.0551], ["Ga", 0.5011, 0.8343, 0.0555], ["Ga", 0.5003, 0.3345, 0.0549], ["Ga", 0.6676, 0.6674, 0.0547], ["Ga", 0.8339, 0.0007, 0.0552], ["Ga", 0.6675, 0.1675, 0.0555], ["Ga", 0.833, 0.5008, 0.0553], ["Ga", 0.0003, 0.8344, 0.0545], ["Ga", 0.0009, 0.3332, 0.0554], ["N", 0.0, 0.5, 0.0689], ["N", 0.1667, 0.8333, 0.0689], ["N", 0.0, 0.0, 0.0689], ["N", 0.1667, 0.3333, 0.0689], ["N", 0.3333, 0.6667, 0.0689], ["N", 0.3333, 0.1667, 0.0689], ["N", 0.5, 0.5, 0.0689], ["N", 0.6667, 0.8333, 0.0689], ["N", 0.5, 0.0, 0.0689], ["N", 0.6667, 0.3333, 0.0689], ["N", 0.8333, 0.6667, 0.0689], ["N", 0.8333, 0.1667, 0.0689], ["Ga", 0.0, 0.5, 0.1106], ["Ga", 0.1667, 0.8333, 0.1106], ["Ga", 0.0, 0.0, 0.1106], ["Ga", 0.1667, 0.3333, 0.1106], ["Ga", 0.3333, 0.6667, 0.1106], ["Ga", 0.3333, 0.1667, 0.1106], ["Ga", 0.5, 0.5, 0.1106], ["Ga", 0.6667, 0.8333, 0.1106], ["Ga", 0.5, 0.0, 0.1106], ["Ga", 0.6667, 0.3333, 0.1106], ["Ga", 0.8333, 0.6667, 0.1106], ["Ga", 0.8333, 0.1667, 0.1106], ["N", 0.1667, 0.6667, 0.1243], ["N", 0.3333, 1.0, 0.1243], ["N", 0.1667, 0.1667, 0.1243], ["N", 0.3333, 0.5, 0.1243], ["N", 0.5, 0.8333, 0.1243], ["N", 0.5, 0.3333, 0.1243], ["N", 0.6667, 0.6667, 0.1243], ["N", 0.8333, 1.0, 0.1243], ["N", 0.6667, 0.1667, 0.1243], ["N", 0.8333, 0.5, 0.1243], ["N", 0.0, 0.8333, 0.1243], ["N", 1.0, 0.3333, 0.1243], ["Ga", 0.1667, 0.6667, 0.1659], ["Ga", 0.3333, 1.0, 0.1659], ["Ga", 0.1667, 0.1667, 0.1659], ["Ga", 0.3333, 0.5, 0.1659], ["Ga", 0.5, 0.8333, 0.1659], ["Ga", 0.5, 0.3333, 0.1659], ["Ga", 0.6667, 0.6667, 0.1659], ["Ga", 0.8333, 1.0, 0.1659], ["Ga", 0.6667, 0.1667, 0.1659], ["Ga", 0.8333, 0.5, 0.1659], ["Ga", 0.0, 0.8333, 0.1659], ["Ga", 1.0, 0.3333, 0.1659], ["N", 0.0, 0.5, 0.1796], ["N", 0.1667, 0.8333, 0.1796], ["N", 0.0, 0.0, 0.1796], ["N", 0.1667, 0.3333, 0.1796], ["N", 0.3333, 0.6667, 0.1796], ["N", 0.3333, 0.1667, 0.1796], ["N", 0.5, 0.5, 0.1796], ["N", 0.6667, 0.8333, 0.1796], ["N", 0.5, 0.0, 0.1796], ["N", 0.6667, 0.3333, 0.1796], ["N", 0.8333, 0.6667, 0.1796], ["N", 0.8333, 0.1667, 0.1796], ["Ga", 0.0, 0.5, 0.2212], ["Ga", 0.1667, 0.8333, 0.2212], ["Ga", 0.0, 0.0, 0.2212], ["Ga", 0.1667, 0.3333, 0.2212], ["Ga", 0.3333, 0.6667, 0.2212], ["Ga", 0.3333, 0.1667, 0.2212], ["Ga", 0.5, 0.5, 0.2212], ["Ga", 0.6667, 0.8333, 0.2212], ["Ga", 0.5, 0.0, 0.2212], ["Ga", 0.6667, 0.3333, 0.2212], ["Ga", 0.8333, 0.6667, 0.2212], ["Ga", 0.8333, 0.1667, 0.2212], ["N", 0.1667, 0.6667, 0.2349], ["N", 0.3333, 1.0, 0.2349], ["N", 0.1667, 0.1667, 0.2349], ["N", 0.3333, 0.5, 0.2349], ["N", 0.5, 0.8333, 0.2349], ["N", 0.5, 0.3333, 0.2349], ["N", 0.6667, 0.6667, 0.2349], ["N", 0.8333, 1.0, 0.2349], ["N", 0.6667, 0.1667, 0.2349], ["N", 0.8333, 0.5, 0.2349], ["N", 0.0, 0.8333, 0.2349], ["N", 1.0, 0.3333, 0.2349], ["H", 0.3333, 1.0, 0.2566], ["H", 0.1667, 0.1667, 0.2566], ["H", 0.3333, 0.5, 0.2566], ["H", 0.5, 0.8333, 0.2566], ["H", 0.6667, 0.6667, 0.2566], ["H", 0.6667, 0.1667, 0.2566], ["H", 0.8333, 0.5, 0.2566], ["H", 0.0, 0.8333, 0.2566], ["H", 1.0, 0.3333, 0.2566], ["N", 0.1523, 0.7859, 0.6394], ["Hf", 0.3253, 0.453, 0.6601], ["N", 0.4063, 0.9181, 0.9068], ["O", 0.4971, 0.2008, 0.9111], ["O", 0.6359, 0.211, 0.6938], ["O", 0.3558, 0.7212, 0.8562], ["O", 0.5796, 0.0093, 0.8563], ["O", 0.6671, 0.3083, 0.6365], ["N", 0.4618, 0.3648, 0.7965], ["O", 0.1778, 0.3331, 0.6344], ["O", 0.8544, 0.1458, 0.688], ["O", 0.0688, 0.0125, 0.8526], ["O", 0.77, 0.5096, 0.8186], ["Hf", 0.8401, 0.0354, 0.9338], ["O", 0.1904, 0.6423, 0.9155], ["Hf", 0.7044, 0.6777, 0.8338], ["O", 0.6913, 0.8214, 0.8533], ["O", 0.6863, 0.8298, 0.6361], ["Hf", 0.0717, 0.4894, 0.7086], ["O", 0.2358, 0.3923, 0.754], ["O", 0.7991, 0.233, 0.9057], ["Sc", 0.3373, 0.5178, 0.9376], ["O", 0.5154, 0.5418, 0.96], ["O", 0.001, 0.0344, 0.96], ["Hf", 0.8363, 0.9969, 0.6569], ["Hf", 0.4257, 0.5022, 0.7759], ["Hf", 0.5449, 0.0516, 0.7231], ["O", 0.6593, 0.5289, 0.9067], ["O", 0.5026, 0.5074, 0.6359], ["O", 0.007, 0.1107, 0.9072], ["O", 0.06, 0.5958, 0.8555], ["Hf", 0.4932, 0.3641, 0.891], ["Hf", 0.8651, 0.5369, 0.8716], ["O", 0.3516, 0.315, 0.6824], ["Hf", 0.0024, 0.9253, 0.8905], ["O", 0.265, 0.121, 0.7391], ["O", 0.1532, 0.6679, 0.6873], ["Hf", 0.8808, 0.1211, 0.7292], ["O", 0.6267, 0.9533, 0.7984], ["Hf", 0.981, 0.6269, 0.6588], ["N", 0.1889, 0.3538, 0.9589], ["Hf", 0.5713, 0.3427, 0.8282], ["O", 0.0564, 0.1133, 0.7232], ["Hf", 0.0467, 0.6684, 0.9366], ["O", 0.5632, 0.4944, 0.8527], ["O", 0.056, 0.81, 0.762], ["Sc", 0.1007, 0.4382, 0.7716], ["Hf", 0.1716, 0.1913, 0.9365], ["O", 0.3975, 0.2295, 0.8556], ["Hf", 0.2646, 0.2901, 0.719], ["O", 0.2815, 0.9226, 0.8476], ["Hf", 0.2379, 0.7759, 0.883], ["O", 0.5061, 0.6933, 0.9136], ["O", 0.6845, 0.5445, 0.6934], ["Hf", 0.4256, 0.2082, 0.7675], ["O", 0.5603, 0.6672, 0.802], ["O", 0.9566, 0.3193, 0.7417], ["O", 0.1764, 0.6027, 0.7437], ["O", 0.9957, 0.5061, 0.9631], ["Hf", 0.4959, 0.8471, 0.9393], ["O", 0.8102, 0.1424, 0.6347], ["O", 0.8635, 0.7103, 0.862], ["O", 0.7534, 0.8481, 0.6899], ["Hf", 0.5738, 0.7863, 0.7102], ["Hf", 0.344, 0.0292, 0.9353], ["O", 0.0455, 0.5777, 0.793], ["Hf", 0.6122, 0.127, 0.8907], ["O", 0.8481, 0.6738, 0.9584], ["O", 0.4821, 0.9978, 0.9621], ["O", 0.9919, 0.0059, 0.6375], ["O", 0.1833, 0.4089, 0.6952], ["Hf", 0.6868, 0.8451, 0.7766], ["O", 0.477, 0.6324, 0.6831], ["Hf", 0.2446, 0.0692, 0.8351], ["O", 0.1819, 0.8472, 0.9588], ["Hf", 0.7037, 0.4106, 0.7157], ["O", 0.5921, 0.2335, 0.7462], ["O", 0.8952, 0.5103, 0.9117], ["O", 0.6766, 0.8543, 0.9594], ["O", 0.6584, 0.972, 0.9094], ["Sc", 0.6604, 0.6481, 0.6615], ["Hf", 0.078, 0.0037, 0.7593], ["O", 0.3583, 0.6844, 0.9625], ["O", 0.961, 0.4657, 0.6368], ["O", 0.5516, 0.6899, 0.7482], ["Hf", 0.8315, 0.3384, 0.9421], ["O", 0.8245, 0.8435, 0.9136], ["Hf", 0.785, 0.2779, 0.6619], ["O", 0.3327, 0.3573, 0.9106], ["Sc", 0.5542, 0.8209, 0.8773], ["O", 0.3777, 0.9658, 0.7496], ["O", 0.2465, 0.4932, 0.8035], ["O", 0.4651, 0.9555, 0.6369], ["Hf", 0.2086, 0.6257, 0.8247], ["O", 0.6764, 0.3328, 0.9615], ["O", 0.2057, 0.0757, 0.7927], ["O", 0.8211, 0.7608, 0.7951], ["Hf", 0.2269, 0.7846, 0.7626], ["O", 0.0644, 0.7795, 0.899], ["N", 0.6687, 0.9776, 0.737], ["Hf", 0.6883, 0.6688, 0.9355], ["O", 0.4852, 0.1393, 0.8079], ["O", 0.8326, 0.6568, 0.6389], ["Hf", 0.8877, 0.6234, 0.7846], ["O", 0.1952, 0.0362, 0.9112], ["O", 0.313, 0.159, 0.9614], ["Hf", 0.4782, 0.9604, 0.8193], ["O", 0.8937, 0.9982, 0.7652], ["N", 0.3116, 0.7943, 0.7997], ["O", 0.3235, 0.6399, 0.6374], ["N", 0.8835, 0.4508, 0.6916], ["O", 0.6818, 0.3324, 0.8664], ["N", 0.8372, 0.1756, 0.9607], ["Hf", 0.3258, 0.7963, 0.6586], ["O", 0.4552, 0.8755, 0.6971], ["O", 0.4542, 0.3821, 0.7418], ["O", 0.8031, 0.5225, 0.7509]]}, "definitions": "The barrier for holes is the channel's valence edge less the insulator's, and that for electrons is the insulator's conduction edge less the channel's. By our own rule, the glass's valence edge passes over one filled level for every 20 anions, which in oxides usually puts it 0.2 to 0.7 eV under the highest, and with nitrogen can put it further. Its conduction edge passes over up to as many empty levels that are spread over fewer than ten atoms.", "run_times": ["r²SCAN and HSE06 on the channel's crystal (4 atoms): 11 s on 16 vCPUs (Intel Xeon).", "melt, quench and vibrations of the glass with PET-MAD, 6 runs (103 atoms): 1,043 to 2,090 s each on 4 vCPUs (AMD EPYC, Intel Xeon).", "r²SCAN relaxation of the glass in the DFT code, 6 runs (103 atoms): 337 to 747 s each on 16 vCPUs (AMD EPYC, Intel Xeon).", "levels of the glass in the DFT code, once with HSE06 and twice with dielectric-dependent PBE0, 6 runs (103 atoms): 491 to 1,050 s each on 16 vCPUs (AMD EPYC, Intel Xeon).", "melt and quench of the insulator on the channel with PET-MAD, 10 runs (285 atoms): 901 to 3,392 s each on 16 vCPUs (AMD EPYC, Intel Xeon).", "r²SCAN relaxation of the stack in the DFT code, 10 runs (375 atoms): 395 to 2,029 s each on 16 vCPUs (AMD EPYC, Intel Xeon)."]}